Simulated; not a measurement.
{"formula": "LaRhSn2", "space_group": "Cmcm", "property": "surface energy and work function", "of": {"face": "(1 3 1)", "termination": "Rh, with Sn at 0.50 Å beneath it as cut"}, "method": {"name": "r²SCAN on a slab", "program": "dft", "known_error": "In our r²SCAN tests, work functions were 0.2 eV too low on average and up to 0.7 (37 faces of 16 crystals), and five elements' mean surface energies within 21% of measurement; compounds' are untested."}, "notes": ["The surface stress is rough: in our test on one face of a metal, it went from 0.8 to 1.9 N/m with the mesh and the thickness.", "The slab is bare and stoichiometric. A learned potential (PET-OMat) chose its cut and starting positions, from which r²SCAN relaxed it, with its middle held. A reconstruction may have been missed, and no other thickness was tried.", "The values leave out spin–orbit coupling."], "values": {"surface_energy_J_per_m2": 0.92, "work_function_eV": 3.92, "tensile_surface_stress_averaged_over_directions_N_per_m": 0.7, "outer_atoms_move_out_from_slab_middle_A": {"Rh": -0.84}}, "structure": {"cell": {"a": 4.576, "b": 18.861, "c": 4.618}, "sites": [["La", "4c", 0, 0.112, 0.25], ["Rh", "4c", 0, 0.3205, 0.25], ["Sn", "4c", 0, 0.4556, 0.25], ["Sn", "4c", 0, 0.7492, 0.25]], "relaxed_in": "r²SCAN", "starting_structure": "a calculated one from the Materials Project", "slab": {"atoms": 32, "thickness_A": 11.5, "surface_cell": {"a": 6.5, "b": 10.75, "gamma": 98.9}}}, "ground_state": {"method": "r²SCAN", "program": "dft", "energy_above_hull_meV_per_atom": 0, "magnetic_order": "none"}, "notes_on_the_results": {"notes": ["Relaxing forms new La–Rh bonds of 2.64 Å in place of severed ones.", "The cut breaks 14.5 La–Sn (3.45 to 3.73 Å), 5.8 La–Rh (3.49 Å), 5.8 Rh–Sn (2.65 to 2.66 Å) and 4.3 Sn–Sn (2.85 to 3.25 Å) bonds per nm², for the two new faces together."]}, "run_times": {"this_property": ["The learned potential PET-OMat, first guess at the structure, which DFT may not use (8 atoms): 15 s on 4 vCPUs (AMD EPYC).", "The learned potential PET-OMat, screening and relaxations of candidate slabs, 3 runs (at most 112 atoms): from 77 s (1 face) to 4.5 min (14 faces) on 16 vCPUs, summing to 7.2 min.", "r²SCAN relaxation in a fixed cell, 3 runs (cell with vacuum): from 24 s (16 atoms, 64 k-points, 5 steps) to 6.2 min (48 atoms, 16 k-points, 8 steps) on 16 vCPUs (AMD EPYC), summing to 7.4 min.", "r²SCAN single point, 6 runs: from 22 s (8 atoms, 1,008 k-points) to 2.8 min (48 atoms, 36 k-points, cell with vacuum) on 16 vCPUs (AMD EPYC), summing to 5.5 min.", "Together these used 5.4 vCPU-hours.", "These runs were for 3 cuts of its faces together."]}}